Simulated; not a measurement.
{"film": "amorphous Ga–Zn oxide (Ga:Zn = 5:1)", "defect": "one H in an oxygen vacancy", "method": "Plane-wave PAW DFT in VASP 6.6.1, with the potentials In_d, Ga_d_GW, Zn, O and H, at 450 eV, in a periodic amorphous cell of about 72 metal atoms, made self-consistent at the one k-point (¼, ¼, ¼). Each run begins with a rough one in PBEsol, which in a charged cell gives a BRMIX warning, as it starts from neutral atoms. Every run is a single point at a structure that r²SCAN relaxed in our DFT code, in a cell that a learned potential had quenched. A defect's structure is a minimum from a search about one site. It needn't be the lowest there, nor its charge the stable one. The cell has one defect for about 100 O, and a uniform background cancels any charge. Its O are matched to the perfect film's by the least movement, which also names any vacant site, and a distance from the defect is from the nearest of that site and its H. r²SCAN and LAK are meta-GGAs, and HSE06 is a screened hybrid. A quadrupole coupling, as NMR sees it, is C_Q = eQV_zz/h, where V_zz is the largest principal value in size of the electric field gradient at the nucleus, with the atoms at rest and no spin. η is that tensor's asymmetry, from 0 to 1, and near 1 the sign of C_Q means little. Q is 2.85783 for ²H, −25.58 for ¹⁷O, 772 for ¹¹⁵In, 107 for ⁷¹Ga and 122 for ⁶⁷Zn, in mb (Pyykkö, Mol. Phys. 116, 1328, 2018), the last good to 8%. The cores are frozen, so their polarisation is left out. The atoms described are any H, any hydroxyl's O, the nearest metal to any H on metal and, where electrons are trapped, the nearby metal or pair of metals whose spheres gain most s electrons in r²SCAN. Beside an H, those must also match the metals that hold the electrons in our DFT code. If that leaves no O or no metal, the most changed one is added, which is that within 4 Å whose 1s level the defect moves most, up or down. In, Ga and Zn count as bonded to O within 2.65, 2.35 and 2.5 Å, and to H within 2.45, 2.2 and 2.25, and H to O within 1.3.", "film's_making": "The film is modelled by 8 cubic, periodic and stoichiometric cells of 174 atoms, with no surface and no hydrogen of their own. A learned potential cooled each from a melt, at 10 K/ps from 1,900 to 700 K, at no pressure. r²SCAN relaxed the cells to zero pressure, though a cube keeps a shear stress of about 1 GPa, and aged them: it put a vacancy (neutral, and +2) or a proton at each O, or a hydride beside each metal atom, relaxed, undid that and relaxed again, and kept any form that was over 0.04 eV lower with no O–O or metal–metal bond. A wider search can still find lower ones. A sputtered or ALD film isn't made so, and its structure may differ.", "known_errors": "Against PySCF's r²SCAN with all electrons in 11 small molecules, the gradients at In, Ga and Zn were on average 10 to 12% too small with the usual potentials, and 2 to 4% with semicore ones, which free the next s and p shells. With either they were about 4% too small at O, and 3% too large at H. In four cells of amorphous InGaZnO₄, semicore potentials raised In's by 10%, Ga's by 9% and Zn's by 4%. No value here is corrected for that. In five defects' cells with the usual potentials, a cutoff of 600 eV or four k-points moved an element's in r²SCAN by under 1% on average. No larger cell was tried, and no second code has repeated a film.", "lab_check": "Against seven measured couplings of Zn, Ga and O in crystalline oxides and hydroxides, r²SCAN's median miss was 20%, which misses our bar of 15%, LAK's 20% and HSE06's 18%. r²SCAN's were 20 to 26% too small at three Ga, 43% at the one Zn, and up to 17% too large at three O. With semicore potentials, which we tried afterwards, its median miss was 18%. We found none at In or H, or in a film.", "series": "Quadrupole couplings: single H atoms in oxygen vacancies in amorphous Ga–Zn oxide (Ga:Zn = 5:1)", "cell": {"name": "cell 4, site 165", "atoms_with_no_defect": "Ga60 Zn12 O102", "side_Å": 12.78, "film's_density_g/cm³": 5.2}, "charge": "+1", "hydrogen_is": "H on metal", "metals_about_the_vacant_site_in_the_perfect_film": "Ga3", "atoms_within_4_Å_of_the_defect_or_described_below,_by_their_numbers_in_this_cell,_xyz_in_Å": "the vacant site: 0.08 -0.37 -0.14; H 173: 0.00 0.00 0.00; Ga 40: 0.18 -1.18 1.20; Ga 28: -1.28 0.98 -0.12; O 75: -0.40 -2.49 -0.23; O 159: 2.02 -1.09 0.67; Ga 43: 2.20 -0.20 -1.08; O 162: 2.20 1.36 -0.01; O 89: -2.66 -0.21 0.09; O 110: -0.96 2.28 1.10; O 153: -0.51 -0.07 2.72; O 73: -1.15 1.90 -1.70; O 94: 1.26 0.45 -2.55; Ga 32: -1.29 -2.65 -1.84; O 95: 0.50 -2.71 2.13; O 134: 2.10 -2.26 -2.14; O 79: -2.11 -1.24 -2.64; Zn 69: 3.07 0.63 1.68; Ga 33: 0.62 -3.92 0.45; Ga 0: -0.02 1.68 -3.26; Ga 5: -3.44 -0.52 -1.58; Zn 66: 0.53 3.46 1.68; Ga 23: 0.49 1.24 3.72", "about_this_form": ["The film doesn't go back once this defect is undone, so its changes include a lasting rearrangement."], "nuclei": [{"nucleus": "²H of atom 173", "is": "an H on metal", "neighbours_(and_how_many_O_each_metal_has)": "Ga at 1.62 Å (3 O), Ga at 1.69 Å (4 O); nearest O at 2.39 and 2.54 Å", "C_Q_MHz": {"r²SCAN": 0.085, "LAK": 0.088, "HSE06": 0.087}, "η": {"r²SCAN": 0.46, "LAK": 0.46, "HSE06": 0.47}}, {"nucleus": "¹⁷O of atom 134", "is": "the most changed O within 4 Å", "neighbours_(and_how_many_O_each_metal_has)": "Ga at 1.82 Å (4 O), Ga at 1.84 Å (5 O), Ga at 2.31 Å (5 O)", "from_the_defect_Å": 3.41, "in_the_perfect_film": "Ga at 1.75 Å (4 O), Ga at 1.79 Å (5 O)", "moved_from_there_Å": 0.7, "in_the_perfect_film_in_r²SCAN": {"C_Q_MHz": 4.56, "η": 0.94}, "C_Q_MHz": {"r²SCAN": 5.54, "LAK": 5.26, "HSE06": 5.71}, "η": {"r²SCAN": 0.44, "LAK": 0.42, "HSE06": 0.46}}, {"nucleus": "⁷¹Ga of atom 28", "is": "the nearest metal to an H on metal", "neighbours": "O at 1.81, 1.83 and 1.83 Å; H at 1.62 Å; nearest metal Ga at 2.93 Å", "from_the_defect_Å": 1.62, "in_the_perfect_film": "O at 1.82, 1.83, 1.84 and 1.86 Å; nearest metal Ga at 3.04 Å", "moved_from_there_Å": 0.19, "in_the_perfect_film_in_r²SCAN": {"C_Q_MHz": -13.0, "η": 0.84}, "C_Q_MHz": {"r²SCAN": -15.6, "LAK": -15.5, "HSE06": -16.4}, "η": {"r²SCAN": 0.82, "LAK": 0.83, "HSE06": 0.85}}], "other_atoms_within_4_Å": {"columns": "the atom (and its neighbours), its distance from the defect in Å, C_Q in MHz in the perfect film in r²SCAN, the same here in r²SCAN, LAK and HSE06, and η here in r²SCAN", "rows": ["Ga 40 (4 O and 1 H, was 4 O) 1.57 -14.7 -25.8 -26.1 -26.4 0.64", "O 75 (Ga3) 2.18 4.48 5.44 5.13 5.61 0.43", "O 159 (Ga3Zn, was Ga2Zn) 2.22 4.01 4.14 4.00 4.22 0.42", "Ga 43 (5 O, was 4 O) 2.33 12.2 20.1 20.3 20.8 0.66", "O 162 (Ga2Zn) 2.58 4.18 -3.38 -3.07 -3.61 0.82", "O 89 (Ga2Zn) 2.67 6.14 5.27 4.98 5.44 0.68", "O 110 (Ga2Zn) 2.71 5.75 6.11 5.79 6.24 0.16", "O 153 (Ga3) 2.77 6.07 6.89 6.53 7.06 0.28", "O 73 (Ga3) 2.79 4.83 5.81 5.44 6.00 0.33", "O 94 (Ga3) 2.81 5.31 5.79 5.36 6.00 0.81", "Ga 32 (4 O) 3.15 27.0 -14.4 -14.4 -15.1 0.73", "O 95 (Ga3) 3.29 5.75 5.40 5.12 5.49 0.40", "O 79 (Ga2Zn) 3.43 4.85 4.75 4.38 4.97 0.20", "Zn 69 (5 O, was 4 O) 3.56 37.5 10.1 10.5 10.5 0.49", "Ga 33 (5 O) 3.65 -20.5 -22.4 -22.6 -23.2 0.60", "Ga 0 (5 O) 3.67 -14.7 13.8 13.7 14.3 0.40", "Ga 5 (4 O) 3.81 13.3 -14.2 -14.3 -14.8 0.34", "Zn 66 (4 O) 3.88 45.1 -23.3 -23.4 -24.3 0.82", "Ga 23 (4 O) 3.95 15.8 -13.4 -13.5 -14.0 0.22"]}, "run_times": ["r²SCAN ground state, with core levels and field gradients, in VASP, 2 runs (174 atoms): 527 to 544 s each on 16 vCPUs (Intel Xeon).", "LAK ground state, with core levels and field gradients, in VASP (174 atoms): 670 s on 16 vCPUs (AMD EPYC).", "HSE06 ground state, with core levels and field gradients, in VASP (174 atoms): 3,952 s on 16 vCPUs (AMD EPYC)."]}